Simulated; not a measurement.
{"series": "A free film of cubic P-43m (the rhombohedral R3m phase before any strain) HfO2 with (111) faces, 5 layers of cations thick, at its crystal's own lattice, with both faces ended alike", "what_changes": "the ending", "about": "These values are gathered from the members' own records, and the series may have further members that aren't given here. A pair of members is compared in the methods that have both. The methods disagree on it if two put it in opposite orders, each by more than any stated margin, and it's otherwise too close to tell if one is within that margin. Signs are counted likewise. A percentage is null where the mean size is within the margin. Agreement between methods doesn't show that they're right.", "quantities": [{"quantity": "the film's gap, in eV", "methods_and_checks": [{"for": ["bare"], "about": "Single points, in VASP unless another code is named, on r²SCAN+rVV10 structures that the learned potential PET-MAD searched, at 0 K with static nuclei. One-shot HSE06 is HSE06's energy and levels on r²SCAN+rVV10's orbitals, without self-consistency. The crystals' ionisation energies in HSE06, one-shot or self-consistent, against 9 from photoemission on oxides and GaN: 7% off on average (our mark is 10%), and 3 are too large in size; the changes between them are 71% off (mark 50%), and 24 of 27 go the right way. This missed our marks. A search with twice the effort, from another seed, found a lower form, by over 0.02 J/m², in 0 of 40 bare films that keep their phase. The largest gain was 0.00 J/m², or 0% of their mean surface energy. The records give the forms so found, but a film with no such start may have missed as much. One-shot gaps are wider than self-consistent ones by 10% in TiO2, 32% in CeO2, and within 5% of them in our other compounds that had both."}, {"for": ["2 × (H2O taken up) on each face", "4 × (H2O taken up) on each face", "1 × (HF taken up) on each face", "2 × (O replaced by NH) on each face"], "about": "Single points, in VASP unless another code is named, on r²SCAN+rVV10 structures that the learned potential PET-MAD searched, at 0 K with static nuclei. One-shot HSE06 is HSE06's energy and levels on r²SCAN+rVV10's orbitals, without self-consistency. The crystals' ionisation energies in HSE06, one-shot or self-consistent, against 9 from photoemission on oxides and GaN: 7% off on average (our mark is 10%), and 3 are too large in size; the changes between them are 71% off (mark 50%), and 24 of 27 go the right way. This missed our marks. A search with twice the effort, from another seed, found a lower form, by over 0.02 J/m², in 3 of 34 films with an ending or moved ions that keep their phase. The largest gain was 0.09 J/m², or 8% of their mean surface energy. The records give the forms so found, but a film with no such start may have missed as much. With hydrogen on the faces, the levels depend on which of several nearly tied arrangements is lowest. In 33 of our first 94 watered films with several forms, those within 0.1 eV of each other differed by over 0.5 eV in the vacuum's step, and by up to 1.9 eV, or 30% of an ionisation energy. One-shot gaps are wider than self-consistent ones by 10% in TiO2, 32% in CeO2, and within 5% of them in our other compounds that had both."}, {"for": ["2 × (O replaced by 2 F) on each face"], "about": "Single points, in VASP unless another code is named, on r²SCAN+rVV10 structures that the learned potential PET-MAD searched, at 0 K with static nuclei. One-shot HSE06 is HSE06's energy and levels on r²SCAN+rVV10's orbitals, without self-consistency. The crystals' ionisation energies in HSE06, one-shot or self-consistent, against 9 from photoemission on oxides and GaN: 7% off on average (our mark is 10%), and 3 are too large in size; the changes between them are 71% off (mark 50%), and 24 of 27 go the right way. This missed our marks. A search with twice the effort, from another seed, found a lower form, by over 0.02 J/m², in 3 of 34 films with an ending or moved ions that keep their phase. The largest gain was 0.09 J/m², or 8% of their mean surface energy. The records give the forms so found, but a film with no such start may have missed as much. One-shot gaps are wider than self-consistent ones by 10% in TiO2, 32% in CeO2, and within 5% of them in our other compounds that had both."}], "members": [{"member": "bare", "note": "It keeps its phase only while its symmetry is held. Its cut leaves two unlike faces.", "r²SCAN+rVV10": 4.43, "one-shot HSE06": 5.68}, {"member": "2 × (H2O taken up) on each face", "note": "It has left its phase, as it was cut, and its middle fits the polar orthorhombic (Pca2₁) crystal. Its cut leaves two unlike faces.", "r²SCAN+rVV10": 3.83, "one-shot HSE06": 5.12}, {"member": "4 × (H2O taken up) on each face", "note": "It has left its phase, as it was cut, and its middle fits the polar orthorhombic (Pca2₁) crystal. Some of its molecules are on no cation, and its levels depend on how those are turned, so they aren't compared. Its cut leaves two unlike faces."}, {"member": "1 × (HF taken up) on each face", "note": "It has left its phase, as it was cut, and its middle fits the tetragonal (P4₂/nmc) crystal. Its cut leaves two unlike faces.", "r²SCAN+rVV10": 5.03, "one-shot HSE06": 6.25}, {"member": "2 × (O replaced by 2 F) on each face", "note": "It has left its phase, as it was cut. Its cut leaves two unlike faces.", "r²SCAN+rVV10": 5.44, "one-shot HSE06": 6.71}, {"member": "2 × (O replaced by NH) on each face", "note": "It has left its phase, as it was cut, and its middle fits the polar orthorhombic (Pca2₁) crystal. Its cut leaves two unlike faces.", "r²SCAN+rVV10": 2.78, "one-shot HSE06": 3.8}], "agreement": {"margin": 0.05, "one-shot HSE06 against r²SCAN+rVV10": {"on_each_member's_sign": {"agree": 5, "disagree": 0}, "on_each_pair's_order": {"agree": 10, "disagree": 0}, "mean_difference": 1.21, "mean_absolute_difference_as_percent_of_the_mean_size": 28.1, "mean_absolute_difference_in_changes_between_members_as_percent_of_their_mean_size": 9.0}}}, {"quantity": "the film's energy over the compound's usual crystal, against free H2O at 0 K, in meV per cation", "methods_and_checks": ["Single points, in VASP unless another code is named, on r²SCAN+rVV10 structures that the learned potential PET-MAD searched, at 0 K with static nuclei. One-shot HSE06 is HSE06's energy and levels on r²SCAN+rVV10's orbitals, without self-consistency. r²SCAN+rVV10's adsorption energies of water, with no vibrations, against 10 heats measured on oxides' powders: 39% off on average (our mark is 25%), and 10 are too large in size; the changes between them are 59% off (mark 50%), and 26 of 33 go the right way. This missed our marks. r²SCAN+rVV10's adsorption energies of water and ammonia, with no vibrations, against 6 from thermal desorption off single faces of TiO2 and MgO: 24% off on average (our mark is 25%), and 5 are too large in size; the changes between them are 40% off (mark 50%), and 6 of 6 go the right way. This met our marks. r²SCAN+rVV10's surface energies with water, against 7 measured on powders: 62% off on average (our mark is 25%), and 0 are too large in size; the changes between them are 92% off (mark 50%), and 13 of 17 go the right way. This missed our marks. A search with twice the effort, from another seed, found a lower form, by over 0.02 J/m², in 3 of 34 films with an ending or moved ions that keep their phase. The largest gain was 0.09 J/m², or 8% of their mean surface energy. The records give the forms so found, but a film with no such start may have missed as much."], "members": [{"member": "2 × (H2O taken up) on each face", "note": "It has left its phase, as it was cut, and its middle fits the polar orthorhombic (Pca2₁) crystal. Its cut leaves two unlike faces.", "r²SCAN+rVV10": 228.7, "r²SCAN": 201.0, "PBEsol": 184.1, "LDA": 157.9, "one-shot HSE06": 202.6}, {"member": "4 × (H2O taken up) on each face", "note": "It has left its phase, as it was cut, and its middle fits the polar orthorhombic (Pca2₁) crystal. Some of its molecules are on no cation, and its levels depend on how those are turned, so they aren't compared. Its cut leaves two unlike faces.", "r²SCAN+rVV10": 15.1, "r²SCAN": 21.6, "PBEsol": -2.7, "LDA": -115.3, "one-shot HSE06": 63.0}], "agreement": {"margin": 3.0, "all methods": {"on_each_member's_sign": {"agree": 1, "disagree": 1}, "on_each_pair's_order": {"agree": 1, "disagree": 0}}, "r²SCAN against r²SCAN+rVV10": {"on_each_member's_sign": {"agree": 2, "disagree": 0}, "on_each_pair's_order": {"agree": 1, "disagree": 0}, "mean_difference": -10.6, "mean_absolute_difference_as_percent_of_the_mean_size": 14.0, "mean_absolute_difference_in_changes_between_members_as_percent_of_their_mean_size": 16.0}, "PBEsol against r²SCAN+rVV10": {"on_each_member's_sign": {"agree": 1, "disagree": 0, "too_close_to_tell": 1}, "on_each_pair's_order": {"agree": 1, "disagree": 0}, "mean_difference": -31.2, "mean_absolute_difference_as_percent_of_the_mean_size": 25.6, "mean_absolute_difference_in_changes_between_members_as_percent_of_their_mean_size": 12.5}, "LDA against r²SCAN+rVV10": {"on_each_member's_sign": {"agree": 1, "disagree": 1}, "on_each_pair's_order": {"agree": 1, "disagree": 0}, "mean_difference": -101.0, "mean_absolute_difference_as_percent_of_the_mean_size": 82.5, "mean_absolute_difference_in_changes_between_members_as_percent_of_their_mean_size": 27.9}, "one-shot HSE06 against r²SCAN+rVV10": {"on_each_member's_sign": {"agree": 2, "disagree": 0}, "on_each_pair's_order": {"agree": 1, "disagree": 0}, "mean_difference": 10.9, "mean_absolute_difference_as_percent_of_the_mean_size": 30.4, "mean_absolute_difference_in_changes_between_members_as_percent_of_their_mean_size": 34.6}}}, {"quantity": "the energy of the change from the bare film, against free H2O at 0 K, in eV for each (H2O taken up)", "methods_and_checks": ["Single points, in VASP unless another code is named, on r²SCAN+rVV10 structures that the learned potential PET-MAD searched, at 0 K with static nuclei. One-shot HSE06 is HSE06's energy and levels on r²SCAN+rVV10's orbitals, without self-consistency. r²SCAN+rVV10's adsorption energies of water, with no vibrations, against 10 heats measured on oxides' powders: 39% off on average (our mark is 25%), and 10 are too large in size; the changes between them are 59% off (mark 50%), and 26 of 33 go the right way. This missed our marks. r²SCAN+rVV10's adsorption energies of water and ammonia, with no vibrations, against 6 from thermal desorption off single faces of TiO2 and MgO: 24% off on average (our mark is 25%), and 5 are too large in size; the changes between them are 40% off (mark 50%), and 6 of 6 go the right way. This met our marks. r²SCAN+rVV10's surface energies with water, against 7 measured on powders: 62% off on average (our mark is 25%), and 0 are too large in size; the changes between them are 92% off (mark 50%), and 13 of 17 go the right way. This missed our marks. A search with twice the effort, from another seed, found a lower form, by over 0.02 J/m², in 3 of 34 films with an ending or moved ions that keep their phase. The largest gain was 0.09 J/m², or 8% of their mean surface energy. The records give the forms so found, but a film with no such start may have missed as much."], "members": [{"member": "2 × (H2O taken up) on each face", "note": "It has left its phase, as it was cut, and its middle fits the polar orthorhombic (Pca2₁) crystal. Its cut leaves two unlike faces.", "r²SCAN+rVV10": -1.673, "r²SCAN": -1.59, "PBEsol": -1.489, "LDA": -1.82, "one-shot HSE06": -1.469}, {"member": "4 × (H2O taken up) on each face", "note": "It has left its phase, as it was cut, and its middle fits the polar orthorhombic (Pca2₁) crystal. Some of its molecules are on no cation, and its levels depend on how those are turned, so they aren't compared. Its cut leaves two unlike faces.", "r²SCAN+rVV10": -1.371, "r²SCAN": -1.243, "PBEsol": -1.211, "LDA": -1.593, "one-shot HSE06": -1.083}], "agreement": {"margin": 0.03, "all methods": {"on_each_member's_sign": {"agree": 2, "disagree": 0}, "on_each_pair's_order": {"agree": 1, "disagree": 0}}, "r²SCAN against r²SCAN+rVV10": {"on_each_member's_sign": {"agree": 2, "disagree": 0}, "on_each_pair's_order": {"agree": 1, "disagree": 0}, "mean_difference": 0.105, "mean_absolute_difference_as_percent_of_the_mean_size": 6.9, "mean_absolute_difference_in_changes_between_members_as_percent_of_their_mean_size": 14.9}, "PBEsol against r²SCAN+rVV10": {"on_each_member's_sign": {"agree": 2, "disagree": 0}, "on_each_pair's_order": {"agree": 1, "disagree": 0}, "mean_difference": 0.172, "mean_absolute_difference_as_percent_of_the_mean_size": 11.3, "mean_absolute_difference_in_changes_between_members_as_percent_of_their_mean_size": 7.9}, "LDA against r²SCAN+rVV10": {"on_each_member's_sign": {"agree": 2, "disagree": 0}, "on_each_pair's_order": {"agree": 1, "disagree": 0}, "mean_difference": -0.184, "mean_absolute_difference_as_percent_of_the_mean_size": 12.1, "mean_absolute_difference_in_changes_between_members_as_percent_of_their_mean_size": 24.8}, "one-shot HSE06 against r²SCAN+rVV10": {"on_each_member's_sign": {"agree": 2, "disagree": 0}, "on_each_pair's_order": {"agree": 1, "disagree": 0}, "mean_difference": 0.246, "mean_absolute_difference_as_percent_of_the_mean_size": 16.2, "mean_absolute_difference_in_changes_between_members_as_percent_of_their_mean_size": 27.8}}}]}